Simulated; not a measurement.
{"film": "amorphous Ga–Zn oxide (Ga:Zn = 5:1)", "defect": "one H in an oxygen vacancy", "method": "Plane-wave PAW DFT in VASP 6.6.1, with the potentials In_d, Ga_d_GW, Zn, O and H, at 450 eV, in a periodic amorphous cell of about 72 metal atoms, made self-consistent at the one k-point (¼, ¼, ¼). Each run begins with a rough one in PBEsol, which in a charged cell gives a BRMIX warning, as it starts from neutral atoms. Every run is a single point at a structure that r²SCAN relaxed in our DFT code, in a cell that a learned potential had quenched. A defect's structure is a minimum from a search about one site. It needn't be the lowest there, nor its charge the stable one. The cell has one defect for about 100 O, and a uniform background cancels any charge. Its O are matched to the perfect film's by the least movement, which also names any vacant site, and a distance from the defect is from the nearest of that site and its H. r²SCAN and LAK are meta-GGAs, and HSE06 is a screened hybrid. A shift is a core electron's binding energy, as XPS sees it, less its element's mean in the perfect cell. An initial-state shift has no hole, and is that of the depth of r²SCAN's 1s level, for the metals too. A shift with the hole comes from the cost in total energy of taking an electron from one atom's O 1s, In 3d, Ga 2p or Zn 2p shell and out of the cell, while the valence electrons relax, without spin, and the atoms and the other core electrons are held. That cost less the 1s level's depth is set against its mean over eight O, or two atoms of that metal, drawn at random from the perfect cell, and the difference is added to the initial-state shift. A defect's cell is aligned with the perfect one on the levels of the half of the atoms that lie furthest from the defect. The atoms described are any hydroxyl's O, the nearest metal to any H on metal and, where electrons are trapped, the nearby metal or pair of metals whose spheres gain most s electrons in r²SCAN. Beside an H, those must also match the metals that hold the electrons in our DFT code. If that leaves no O or no metal, the most changed one is added, which is that within 4 Å whose 1s level the defect moves most, up or down. In, Ga and Zn count as bonded to O within 2.65, 2.35 and 2.5 Å, and to H within 2.45, 2.2 and 2.25, and H to O within 1.3.", "film's_making": "The film is modelled by 8 cubic, periodic and stoichiometric cells of 174 atoms, with no surface and no hydrogen of their own. A learned potential cooled each from a melt, at 10 K/ps from 1,900 to 700 K, at no pressure. r²SCAN relaxed the cells to zero pressure, though a cube keeps a shear stress of about 1 GPa, and aged them: it put a vacancy (neutral, and +2) or a proton at each O, or a hydride beside each metal atom, relaxed, undid that and relaxed again, and kept any form that was over 0.04 eV lower with no O–O or metal–metal bond. A wider search can still find lower ones. A sputtered or ALD film isn't made so, and its structure may differ.", "known_errors": "An initial-state shift can have the wrong sign beside a defect: in our first 450 or so defects, r²SCAN's hole added 0.4 to 1.0 eV at a hydroxyl, and took 0.3 to 1.0 eV from a metal with trapped electrons, 0.2 ± 0.1 from a hydride's metal and 0.1 ± 0.2 from an O beside a vacancy. Beside a charged defect that was alone, with no free carriers, the shifts would be roughly 0.2 eV higher for each positive charge and lower for each negative one, which can be 100% of them, and that isn't added. The few drawn atoms leave the zero of the shifts with a hole unsure by about 0.04 eV, or 8% of a shift of 0.5 eV. In five defects' cells, a cutoff of 600 eV or four k-points moved r²SCAN's shifts by at most 0.01 eV, or 2% of their mean size. Between gases, such shifts were within about 5% of those of PySCF with all electrons, though each metal had only two or three gases. No larger cell was tried, and no second code has repeated a film.", "lab_check": "Against hydroxyls' measured O 1s shifts in eight crystalline hydroxides and oxyhydroxides, r²SCAN's were 14% (0.16 eV) off on average, mostly too small, which passes our bar of 25%. LAK's and HSE06's were 12% off. In amorphous InGaZnO₄, ZnGa₂O₄ and ZnAl₂O₄, seven separations of O 1s from a metal's line, less the same in that metal's own oxide, were 92% (0.23 eV) off in r²SCAN, which misses that bar, though the sources themselves scatter by 0.1 to 0.3 eV. The shifts of metal–metal bonds in GaSe and InSe had the right sign and were 33% too small, but are too few for a test. No shift at a vacancy or a hydride was checked.", "series": "XPS shifts: single H atoms in oxygen vacancies in amorphous Ga–Zn oxide (Ga:Zn = 5:1)", "cell": {"name": "cell 5, site 85", "atoms_with_no_defect": "Ga60 Zn12 O102", "side_Å": 12.83, "film's_density_g/cm³": 5.2}, "charge": "−1", "hydrogen_is": "H on metal", "metals_about_the_vacant_site_in_the_perfect_film": "Ga3Zn", "atoms_within_4_Å_of_the_defect_or_described_below,_by_their_numbers_in_this_cell,_xyz_in_Å": "the vacant site: -0.43 0.90 -1.29; H 173: 0.00 0.00 0.00; Ga 24: -1.45 -0.25 0.48; Ga 29: -0.08 0.00 -2.56; Ga 1: -0.92 2.25 -2.18; Zn 60: 2.05 0.76 -0.43; O 134: 1.46 -0.71 -1.77; O 168: -1.22 -0.66 2.25; O 138: -2.52 1.28 0.47; O 163: -1.16 -1.59 -2.27; O 93: -1.82 3.32 -0.87; O 105: -2.91 1.66 -2.56; O 83: -2.63 -1.50 -0.20; O 88: 0.71 3.70 -1.56; O 164: 1.72 2.40 0.77; O 141: -0.55 0.16 -4.38; O 117: 3.28 -0.31 0.62; Ga 59: -3.48 2.26 -0.92; O 114: -0.62 3.19 -3.82; O 127: 2.83 1.64 -2.11; Ga 8: -0.21 -3.10 -1.78; Ga 34: -0.63 0.58 3.49; Zn 67: 0.58 3.99 0.40; Ga 21: -3.07 -1.57 -2.08; Ga 42: -2.13 2.65 1.65; Ga 5: 2.47 3.39 -2.11; O 86: 0.10 -3.04 2.47", "about_this_form": ["Its H is bonded as at charge +1, and metals nearby trap the two further electrons. Except in Ga-rich films with no In, such forms nearly always lie over their site's form at +1 in HSE06, even with the Fermi level at the conduction edge."], "atoms": [{"line": "O 1s of atom 141", "is": "the most changed O within 4 Å", "neighbours_(and_how_many_O_each_metal_has)": "Ga at 1.86 Å (4 O), Ga at 1.89 Å (3 O), Ga at 2.15 Å (5 O)", "from_the_defect_Å": 3.18, "in_the_perfect_film": "Ga at 1.80 Å (4 O), Ga at 1.87 Å (4 O), Ga at 2.17 Å (5 O)", "moved_from_there_Å": 0.39, "initial-state_shift_in_r²SCAN_eV": -0.68, "of_which_the_change_from_the_perfect_film_eV": -0.42, "shift_with_the_hole_eV": {"r²SCAN": -0.89, "LAK": -0.91, "HSE06": -0.92}}, {"line": "Ga 2p of atom 24", "is": "the nearest metal to an H on metal", "neighbours": "O at 1.83, 1.85 and 1.87 Å; H at 1.55 Å; nearest metal Ga at 3.08 Å", "from_the_defect_Å": 1.55, "in_the_perfect_film": "O at 1.82, 1.83, 1.85 and 1.90 Å; nearest metal Ga at 3.08 Å", "moved_from_there_Å": 0.51, "initial-state_shift_in_r²SCAN_eV": -0.17, "of_which_the_change_from_the_perfect_film_eV": -0.24, "shift_with_the_hole_eV": {"r²SCAN": -0.32, "LAK": -0.38, "HSE06": -0.35}}, {"line": "Ga 2p of atom 1", "is": "a metal with a share of the trapped electrons", "neighbours": "O at 1.92, 1.92, 2.11 and 2.27 Å; nearest metal Ga at 2.43 Å", "from_the_defect_Å": 1.69, "in_the_perfect_film": "O at 1.87, 1.88, 1.91, 1.99 and 2.07 Å; nearest metal Ga at 2.84 Å", "moved_from_there_Å": 0.33, "s_electrons_gained_in_r²SCAN": 0.14, "initial-state_shift_in_r²SCAN_eV": -0.23, "of_which_the_change_from_the_perfect_film_eV": -0.32, "shift_with_the_hole_eV": {"r²SCAN": -0.66, "LAK": -0.68, "HSE06": -0.7}}, {"line": "Ga 2p of atom 29", "is": "a metal with a share of the trapped electrons", "neighbours": "O at 1.87, 1.89 and 1.95 Å; nearest metal Ga at 2.43 Å", "from_the_defect_Å": 1.6, "in_the_perfect_film": "O at 1.80, 1.82, 1.89 and 1.89 Å; nearest metal Ga at 2.96 Å", "moved_from_there_Å": 0.36, "s_electrons_gained_in_r²SCAN": 0.07, "initial-state_shift_in_r²SCAN_eV": -0.28, "of_which_the_change_from_the_perfect_film_eV": -0.27, "shift_with_the_hole_eV": {"r²SCAN": -0.68, "LAK": -0.75, "HSE06": -0.72}}], "other_atoms_within_4_Å": {"columns": "the atom (and its neighbours), its distance from the defect in Å, its initial-state shift in r²SCAN, and the change in that from the perfect film, in eV", "rows": ["Zn 60 (4 O and 1 H, was 6 O) 2.23 0.21 0.22", "O 134 (Ga2Zn) 2.40 -0.53 -0.15", "O 168 (Ga3, was Ga2Zn) 2.64 -0.52 -0.38", "O 138 (Ga3) 2.76 0.01 0.22", "O 163 (Ga3) 2.77 0.11 -0.01", "O 93 (Ga3, was Ga4) 2.82 -0.57 -0.35", "O 105 (Ga3) 2.89 -0.58 -0.25", "O 83 (Ga3) 3.04 -0.13 -0.32", "O 88 (Ga3Zn) 3.04 -0.11 -0.17", "O 164 (GaZn2) 3.06 -0.16 0.23", "O 117 (GaZn2) 3.36 -0.46 0.10", "Ga 59 (5 O) 3.36 -0.05 -0.08", "O 114 (Ga3) 3.42 -0.20 -0.13", "O 127 (Ga2Zn) 3.44 0.03 0.12", "Ga 8 (4 O) 3.58 0.22 0.03", "Ga 34 (4 O) 3.59 -0.22 0.01", "Zn 67 (4 O) 3.66 0.17 0.09", "Ga 21 (5 O) 3.70 -0.04 -0.07", "Ga 42 (4 O, was 5 O) 3.78 0.22 0.11", "Ga 5 (4 O) 3.91 0.13 -0.03", "O 86 (Ga3) 3.92 0.21 -0.36"]}, "initial-state_shifts_in_r²SCAN_of_the_cell's_101_O": {"mean_change_from_the_perfect_film_of_the_14_within_4_Å_eV": -0.13, "greatest_eV": {"here": 1.0, "at_the_same_sites_in_the_perfect_film": 0.77}, "number_over_+0.8_eV": {"here": 1, "at_the_same_sites_in_the_perfect_film": 0}}, "rough_addition_to_the_shifts_beside_the_defect_if_it_were_alone,_with_no_background_or_free_carriers,_as_a_point_charge_in_the_film's_calculated_static_permittivity_eV": -0.24, "mean_seconds_for_one_hole_on_16_vCPUs,_with_the_last_two_starting_from_r²SCAN's_orbitals": {"the start in PBEsol": 257, "r²SCAN": 313, "LAK": 347, "HSE06": 2964}, "run_times": ["r²SCAN ground state, with core levels and field gradients, in VASP, 2 runs (174 atoms): 496 to 662 s each on 16 vCPUs (AMD EPYC, Intel Xeon).", "single points with a core hole in r²SCAN, then LAK, then HSE06, in VASP, 4 runs (174 atoms): 2,997 to 4,544 s each on 16 vCPUs (AMD EPYC, Intel Xeon).", "LAK ground state, with core levels and field gradients, in VASP (174 atoms): 697 s on 16 vCPUs (AMD EPYC).", "HSE06 ground state, with core levels and field gradients, in VASP (174 atoms): 3,443 s on 16 vCPUs (AMD EPYC)."]}